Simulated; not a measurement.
{"formula": "AgPdF6", "space_group": "P-1", "property": "electric field gradients and quadrupole couplings", "method": {"name": "r²SCAN", "program": "dft", "known_error": "In our tests on 74 crystals, none a known magnet or with a U, 83 quadrupole couplings lay typically 10% from the measured ones, but small ones can be far off, and in four salts with nearly degenerate d orbitals Fe's Mössbauer splittings were mostly 1.6 to 3 times too large."}, "notes": ["The gradients are for atoms at rest. Vzz is the tensor's principal value of largest size. A site's number counts its element's sites in the structure's order.", "The gradients are those of the magnetic state, whose order, uneven filling of the orbitals or slight distortion can give a site a gradient or an asymmetry that the structure's symmetry forbids. Where it makes a site's atoms differ, the largest is given.", "The remaining notes are on the crystal's structure and ground state.", "r²SCAN can choose the wrong magnetic order, or give one to a crystal that really has none."], "caution": "The crystal's structure or ground state is in some doubt; see the notes after the results.", "structure": {"cell": {"a": 4.974, "b": 5.038, "c": 10.03, "alpha": 77.06, "beta": 77.58, "gamma": 61.01}, "sites": [["Ag", "1a", 0, 0, 0], ["Ag", "1h", 0.5, 0.5, 0.5], ["Pd", "2i", 0.2019, 0.2854, 0.2497], ["F", "2i", 0.0767, 0.6718, 0.8687], ["F", "2i", 0.1378, 0.4373, 0.6328], ["F", "2i", 0.1578, 0.9506, 0.3626], ["F", "2i", 0.2608, 0.6264, 0.136], ["F", "2i", 0.4655, 0.979, 0.8659], ["F", "2i", 0.4896, 0.2316, 0.3672]], "relaxed_in": "r²SCAN", "starting_structure": "a measured one from the Crystallography Open Database"}, "values": {"sites": {"Ag1": {"Vzz_1e21_V_per_m2": -19.5, "asymmetry": 0.68, "Vzz_axis": "at 86° to its shortest bond (to F)"}, "Ag2": {"Vzz_1e21_V_per_m2": -21.1, "asymmetry": 0.18, "Vzz_axis": "at 84° to its shortest bond (to F)"}, "Pd": {"Vzz_1e21_V_per_m2": null}, "F1": {"Vzz_1e21_V_per_m2": 21.0, "asymmetry": 0.46}, "F2": {"Vzz_1e21_V_per_m2": 19.1, "asymmetry": 0.56}, "F3": {"Vzz_1e21_V_per_m2": 26.0, "asymmetry": 0.1}, "F4": {"Vzz_1e21_V_per_m2": 19.9, "asymmetry": 0.52}, "F5": {"Vzz_1e21_V_per_m2": 25.8, "asymmetry": 0.1}, "F6": {"Vzz_1e21_V_per_m2": 21.7, "asymmetry": 0.41}}}, "ground_state": {"method": "r²SCAN", "program": "dft", "energy_above_hull_meV_per_atom": 0, "magnetic_order": "ferromagnetic"}, "notes_on_the_results": {"notes": ["In 10²¹ V/m², Vzz comes out as +1.93 (asymmetry 0.01) at Pd. That isn't given as a value, since it's what is left of large parts that cancel, on which our codes have disagreed.", "By Löwdin's projections, Ag1's d orbitals hold 9.31 electrons, and dxy + dx²−y² − (dxz + dyz)/2 − dz² is −0.50, with z along the axis of Vzz; Ag2's d orbitals hold 9.31 electrons, and dxy + dx²−y² − (dxz + dyz)/2 − dz² is −0.55, with z along the axis of Vzz. These counts move charge from anions to cations, so they compare only between sites with like neighbours, and to about 0.03 electron. A positive imbalance makes Vzz more positive, but uneven p orbitals, which aren't counted, often outweigh it.", "The remaining notes are on the crystal's structure and ground state.", "Without a U, the gap in r²SCAN of a compound with moments on an open d shell can be several times too narrow."]}, "run_times": {"this_property": ["r²SCAN single point with electric field gradients (16 atoms, 192 k-points, spin-polarised): 20 s on 16 vCPUs (AMD EPYC).", "r²SCAN single point (16 atoms, 192 k-points, spin-polarised): 21 s on 16 vCPUs (AMD EPYC).", "Together these used 11 vCPU-minutes."]}}